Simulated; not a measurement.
{"formula": "Y7S8", "space_group": "Fm-3m", "property": "electric field gradients and quadrupole couplings", "method": {"name": "r²SCAN", "program": "dft", "known_error": "In our tests on 74 crystals, 83 quadrupole couplings of various elements lay typically 10% from the measured ones, and within 25% four times in five, though small ones can be far off."}, "notes": ["The gradients are for atoms at rest. Vzz is the tensor's principal value of largest size. A coupling is the size of eQVzz/h, for the isotope's tabulated quadrupole moment Q (Stone, IAEA, INDC(NDS)-0833, 2021). A site's number counts its element's sites in the structure's order."], "caution": "Some of these results are doubtful; see the notes after them.", "values": {"sites": {"Y1": {"Vzz_1e21_V_per_m2": 0.0}, "Y2": {"Vzz_1e21_V_per_m2": 0.56, "asymmetry": 0.16}, "S1": {"Vzz_1e21_V_per_m2": 0.0}, "S2": {"Vzz_1e21_V_per_m2": -1.42, "asymmetry": 0.0, "Vzz_axis": "along ⟨100⟩ (towards a neighbouring Y)", "isotope": "33S", "quadrupole_coupling_size_MHz": 2.38, "highest_NQR_line_MHz": 1.19}}}, "structure": {"cell": {"a": 11.032}, "sites": [["Y", "4a", 0, 0, 0], ["Y", "24d", 0, 0.25, 0.25], ["S", "8c", 0.25, 0.25, 0.25], ["S", "24e", 0.2496, 0, 0]], "relaxed_in": "r²SCAN", "starting_structure": "a guess, made by putting other elements into another crystal's structure, and relaxing or resizing it with learned potentials"}, "ground_state": {"method": "r²SCAN", "program": "dft", "energy_above_hull_meV_per_atom": 0, "magnetic_order": "none"}, "notes_on_the_results": {"notes": ["By Löwdin's projections, S2's p orbital along the axis of Vzz holds 1.61 electrons, and the two across it 1.58 each on average. These counts move charge from anions to cations, so they compare only between sites with like neighbours, and to about 0.03 electron. In our tests an imbalance of under 0.2 electron followed the gradient poorly.", "At Y2, a coarser mesh of k-points may change the gradient by up to a quarter, or by 0.04 × 10²¹ V/m² where it is small."]}, "run_times": {"this_property": ["r²SCAN single point with electric field gradients, 2 runs (15 atoms): 9 s (7×7×7 k-mesh) and 12 s (8×8×8 k-mesh) on 4 vCPUs (AMD EPYC).", "r²SCAN single point (15 atoms, 7×7×7 k-mesh): 14 s on 4 vCPUs (AMD EPYC).", "Together these used 2.3 vCPU-minutes."]}}